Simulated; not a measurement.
{"material": "amorphous SiO₂/largely crystalline HfO₂ with an oxide layer of 50% Lu and 50% Y", "family": "dipole layers between amorphous silica and largely crystalline hafnia", "design": {"dopant": "Lu", "codopant": "Y", "share": 50}, "added_cations_1e14_per_cm2": {"Lu": 3.63, "Y": 3.63}, "method": "Learned potentials made this structure. NEP89 quenched the two films, and PET-MAD relaxed them, and then, with every mass set to 25 u, melted the middle of the stack at 5000 K, held it at 3200 K for 4.5 ps, cooled it to 1400 K in 9 ps and then to 100 K, and relaxed it. r²SCAN at 500 eV (PAW, Γ point, dipole correction) then relaxed it for up to 12 steps, towards 0.12 eV/Å. Atoms tagged 0 stayed where the potentials put them, and those tagged 2 moved as one body. The undoped stacks' and crystalline oxides' values were calculated beforehand in the DFT code, with the same PAW files. A threshold shift is the vacuum step of a blank, which is the same stack with a layer of HfO₂, less this stack's.", "check_against_measurements": "This method missed its check: for six elements, differences between mean shifts were 0.32 V off, where 0.25 was allowed and predicting no change gives 0.44. That supports a large change's direction, and not its size. The other quantities are unchecked. No measured shift was compared for Lu. Measured with Y alone, in other stacks: −0.14 V for 0.1 nm of its oxide, and −0.22 V for 0.7 nm (Zheng et al., IEEE Transactions on Electron Devices, 2022).", "limits": "There is no silicon channel, gate metal or fixed charge, and the layer was put at the interface by hand. The potentials have no explicit long-range electrostatics. PET-MAD's energies favour large dipoles more than r²SCAN's do, so it probably exaggerates differences between layers. The slab's free faces can set its gap. The melt's height is fixed by an assumed volume for each oxide, which the added thickness mostly repeats.", "note": "This is one small glass. Its step scatters from glass to glass by 0.6 to 1.2 V, depending on the layer, so only the mean of many is a prediction. A state's shares are as the DFT code divides it among the atoms, and another division would give other shares.", "zero_of_the_shifts": "The blank only adds HfO₂ to HfO₂, which should shift nothing, yet its vacuum step lies 0.26 ± 0.05 V from that of the stack with no layer, for an unknown cause. So the zero of these shifts is unsure by about that much, and those from the blank were mostly more negative than the measured ones.", "threshold_shift_of_all_cells_V": {"mean": -0.373, "standard_error": 0.077, "cells": 128, "mean_from_the_stack_with_no_layer": -0.108}, "r2SCAN": {"vacuum_step_hafnia_less_silica_eV": -2.142, "slab_gap_eV": 3.165, "highest_filled_state_shares": {"O": 0.92, "Si": 0.04, "Hf": 0.0, "Lu": 0.04, "Y": 0.0}, "lowest_empty_state_shares": {"O": 0.43, "Si": 0.0, "Hf": 0.56, "Lu": 0.01, "Y": 0.01}, "threshold_shift_V": 1.088, "largest_force_left_eV_per_angstrom": 0.088, "dopants": {"Lu": {"effective_coordination_number": 4.57, "oxygen_bond_angstrom": 2.152, "share_of_its_oxygens_on_Si": 0.5, "share_of_its_oxygens_on_Hf": 0.5}, "Y": {"effective_coordination_number": 4.85, "oxygen_bond_angstrom": 2.238, "share_of_its_oxygens_on_Si": 0.24, "share_of_its_oxygens_on_Hf": 0.71}}, "Si_O_Si_bridges": 42, "oxygens_on_one_Si": 12, "O_O_bonds": 0}, "structure_from_the_learned_potentials": {"cell_angstrom": [10.5, 10.5, 29.0], "elements": "O Si O O O Si Si Si Si O O Si O O Si O O Si O O O Si O O O O O Si Si Si O O O O O Si O Si O Si O O O Si Si O O O Si Si O O Si O Si O O O O O O Si O O Si O O O O O O Si Hf O O Hf O Hf O Hf O O Hf O Hf O O O O O Hf Hf Hf O O Hf O O O Hf O Hf O Hf O O O O Hf Hf Hf Hf O Hf O O O Hf O O O O O Hf O Hf O O O O Hf O O O O Hf O O O O O Hf O O O O Lu O O O Y O Y Lu Lu O O Lu O O O Y Y O", "tags": "00010110100001111010110111100011010001011100000110011110100001100101011122221121112222111111222122112222111122111222211221212211111221112122221111111111111111111111", "positions_angstrom": [[9.705, 2.914, 5.208], [5.353, 4.503, 6.619], [2.316, 9.972, 5.733], [5.774, 3.737, 10.624], [0.91, 6.389, 7.549], [7.323, 8.959, 12.944], [5.627, 8.674, 10.688], [0.956, 6.766, 5.95], [2.924, 7.387, 11.295], [6.154, 0.969, 7.815], [7.594, 1.298, 5.646], [10.492, 2.656, 8.359], [0.578, 3.699, 7.263], [7.074, 8.424, 10.016], [4.763, 2.528, 11.074], [1.779, 4.96, 9.566], [1.987, 10.289, 10.287], [9.18, 1.547, 5.985], [5.181, 9.998, 9.94], [6.654, 5.392, 6.24], [0.719, 2.47, 12.757], [1.913, 10.199, 11.887], [1.204, 1.643, 8.736], [0.363, 10.202, 12.427], [7.159, 9.996, 14.213], [5.604, 1.623, 12.085], [9.465, 4.284, 12.41], [7.882, 5.614, 7.245], [3.874, 9.891, 6.27], [2.011, 6.292, 8.734], [7.77, 7.484, 13.371], [6.566, 6.066, 10.04], [5.508, 2.968, 6.102], [1.878, 7.371, 10.058], [10.183, 0.298, 5.635], [0.75, 9.684, 6.198], [4.953, 0.424, 5.567], [7.8, 7.056, 9.557], [9.308, 1.839, 7.583], [2.314, 2.377, 13.015], [9.947, 0.014, 9.976], [2.476, 3.051, 14.485], [0.666, 5.363, 5.126], [6.073, 1.426, 6.249], [3.725, 6.947, 6.432], [9.153, 5.271, 6.401], [5.13, 4.514, 8.24], [3.453, 3.152, 12.031], [9.593, 2.792, 12.883], [10.303, 4.247, 5.942], [4.221, 5.457, 5.974], [9.898, 3.316, 9.664], [0.864, 0.125, 9.149], [8.441, 9.565, 11.977], [6.284, 4.637, 9.376], [3.804, 10.355, 7.834], [8.953, 1.578, 11.954], [2.442, 7.147, 5.496], [4.506, 8.368, 6.195], [0.769, 9.697, 7.832], [0.193, 8.203, 5.733], [7.132, 6.547, 14.555], [5.87, 8.987, 12.261], [7.91, 7.113, 7.896], [4.909, 0.551, 8.783], [2.539, 8.74, 12.251], [7.689, 4.542, 8.466], [4.336, 1.816, 9.672], [3.37, 6.848, 8.028], [4.416, 7.592, 10.716], [9.195, 6.65, 10.18], [9.531, 0.127, 11.525], [1.156, 6.555, 23.435], [1.148, 2.552, 21.867], [1.156, 5.078, 22.051], [4.654, 1.301, 23.448], [4.88, 2.293, 18.734], [3.032, 6.276, 17.283], [2.906, 5.404, 23.867], [2.936, 1.93, 19.258], [2.094, 9.61, 15.191], [0.312, 1.567, 16.161], [6.404, 3.964, 22.341], [6.406, 0.152, 23.874], [1.153, 1.298, 23.447], [8.152, 10.331, 22.053], [2.471, 10.407, 19.335], [2.715, 6.342, 19.483], [10.475, 9.526, 17.771], [3.005, 1.652, 17.163], [8.925, 2.429, 16.412], [4.886, 2.641, 16.577], [8.155, 6.554, 23.438], [4.651, 7.801, 21.86], [1.154, 10.333, 22.046], [6.528, 7.231, 17.858], [2.903, 2.594, 23.822], [8.15, 2.554, 21.862], [6.884, 2.889, 17.125], [1.023, 8.67, 19.21], [6.407, 7.844, 23.815], [8.154, 1.302, 23.446], [4.655, 10.329, 22.058], [2.904, 3.962, 22.346], [1.251, 5.308, 17.513], [6.451, 4.178, 20.216], [2.958, 3.889, 20.24], [10.423, 6.916, 19.485], [6.404, 9.216, 22.343], [9.904, 9.218, 22.332], [6.71, 9.708, 16.218], [1.553, 3.191, 16.524], [8.894, 2.024, 18.475], [4.655, 6.548, 23.442], [2.898, 7.847, 23.812], [9.897, 2.598, 23.823], [8.15, 7.804, 21.853], [1.215, 4.913, 19.545], [4.952, 5.987, 17.884], [9.906, 5.409, 23.865], [4.654, 5.078, 22.052], [10.163, 3.97, 16.201], [9.905, 7.849, 23.802], [6.93, 2.502, 19.179], [4.651, 2.55, 21.862], [2.903, 9.215, 22.338], [7.046, 0.614, 19.645], [5.344, 0.693, 15.928], [9.793, 4.525, 20.223], [8.683, 2.406, 14.273], [8.591, 6.184, 20.043], [9.906, 0.154, 23.863], [6.405, 5.402, 23.866], [9.89, 9.539, 20.201], [7.577, 8.997, 18.035], [8.748, 10.459, 18.785], [2.9, 0.152, 23.866], [8.398, 0.355, 16.479], [8.154, 5.081, 22.05], [1.157, 7.803, 21.849], [6.401, 2.595, 23.816], [9.903, 3.966, 22.346], [5.364, 3.166, 14.7], [10.489, 7.74, 15.101], [7.176, 7.656, 15.845], [5.64, 6.127, 14.215], [10.383, 5.017, 10.632], [2.926, 6.417, 15.3], [5.136, 8.708, 17.132], [2.242, 8.122, 17.63], [10.472, 9.929, 15.648], [2.741, 6.305, 12.498], [9.664, 6.101, 16.331], [6.57, 1.663, 13.838], [4.751, 5.696, 20.002], [2.708, 0.818, 12.73], [6.579, 6.931, 19.857], [1.872, 7.764, 14.173], [3.48, 4.161, 16.633], [8.226, 6.059, 18.07], [8.119, 5.413, 15.07], [3.327, 9.933, 16.922], [3.981, 4.888, 14.002], [1.339, 2.984, 18.588]]}, "structure_after_r2SCAN": {"cell_angstrom": [10.5, 10.5, 29.0], "elements": "O Si O O O Si Si Si Si O O Si O O Si O O Si O O O Si O O O O O Si Si Si O O O O O Si O Si O Si O O O Si Si O O O Si Si O O Si O Si O O O O O O Si O O Si O O O O O O Si Hf O O Hf O Hf O Hf O O Hf O Hf O O O O O Hf Hf Hf O O Hf O O O Hf O Hf O Hf O O O O Hf Hf Hf Hf O Hf O O O Hf O O O O O Hf O Hf O O O O Hf O O O O Hf O O O O O Hf O O O O Lu O O O Y O Y Lu Lu O O Lu O O O Y Y O", "tags": "00010110100001111010110111100011010001011100000110011110100001100101011122221121112222111111222122112222111122111222211221212211111221112122221111111111111111111111", "positions_angstrom": [[9.705, 2.914, 5.208], [5.353, 4.503, 6.619], [2.316, 9.972, 5.733], [5.947, 3.722, 10.608], [0.91, 6.389, 7.549], [7.617, 8.815, 12.834], [5.76, 8.719, 10.645], [0.956, 6.766, 5.95], [3.117, 7.374, 11.219], [6.154, 0.969, 7.815], [7.594, 1.298, 5.646], [10.492, 2.656, 8.359], [0.578, 3.699, 7.263], [7.169, 8.491, 9.915], [4.98, 2.484, 11.029], [1.808, 4.935, 9.53], [2.112, 10.273, 10.217], [9.18, 1.547, 5.985], [5.257, 10.081, 10.004], [6.654, 5.392, 6.24], [1.044, 2.553, 12.742], [2.106, 10.195, 11.816], [1.204, 1.643, 8.736], [0.574, 10.236, 12.416], [7.573, 9.838, 14.115], [5.856, 1.564, 12.001], [9.637, 4.249, 12.386], [7.882, 5.614, 7.245], [3.874, 9.891, 6.27], [2.011, 6.292, 8.734], [8.212, 7.379, 13.194], [6.603, 6.098, 10.037], [5.508, 2.968, 6.102], [1.95, 7.327, 10.094], [10.183, 0.298, 5.635], [0.75, 9.684, 6.198], [4.953, 0.424, 5.567], [7.844, 7.08, 9.536], [9.308, 1.839, 7.583], [2.64, 2.394, 12.964], [10.062, 0.046, 9.978], [2.969, 3.043, 14.413], [0.666, 5.363, 5.126], [6.073, 1.426, 6.249], [3.725, 6.947, 6.432], [9.153, 5.271, 6.401], [5.13, 4.514, 8.24], [3.744, 3.16, 11.983], [9.925, 2.8, 12.898], [10.303, 4.247, 5.942], [4.221, 5.457, 5.974], [9.9, 3.304, 9.672], [0.945, 0.123, 9.126], [8.613, 9.541, 11.826], [6.309, 4.671, 9.357], [3.804, 10.355, 7.834], [9.156, 1.555, 12.061], [2.442, 7.147, 5.496], [4.506, 8.368, 6.195], [0.769, 9.697, 7.832], [0.193, 8.203, 5.733], [7.858, 6.428, 14.484], [6.108, 8.821, 12.246], [7.91, 7.113, 7.896], [4.909, 0.551, 8.783], [2.742, 8.742, 12.17], [7.689, 4.542, 8.466], [4.392, 1.843, 9.658], [3.37, 6.848, 8.028], [4.538, 7.672, 10.539], [9.234, 6.687, 10.173], [9.724, 0.12, 11.528], [2.197, 6.436, 23.322], [2.188, 2.434, 21.754], [2.197, 4.959, 21.939], [5.695, 1.182, 23.335], [5.732, 2.141, 18.671], [3.952, 6.158, 17.173], [3.946, 5.285, 23.755], [3.785, 1.831, 19.167], [2.936, 9.597, 15.146], [1.094, 1.52, 16.095], [7.444, 3.845, 22.228], [7.447, 0.034, 23.761], [2.193, 1.179, 23.334], [9.193, 10.212, 21.94], [3.381, 10.288, 19.223], [3.7, 6.231, 19.364], [11.382, 9.473, 17.663], [3.824, 1.59, 17.093], [9.692, 2.359, 16.354], [5.712, 2.56, 16.508], [9.195, 6.435, 23.325], [5.691, 7.683, 21.747], [2.195, 10.214, 21.933], [7.451, 7.146, 17.787], [3.944, 2.476, 23.709], [9.19, 2.435, 21.749], [7.692, 2.822, 17.074], [1.953, 8.595, 19.073], [7.447, 7.725, 23.702], [9.194, 1.184, 23.333], [5.696, 10.21, 21.946], [3.945, 3.844, 22.233], [2.14, 5.226, 17.43], [7.454, 4.054, 20.104], [3.955, 3.789, 20.128], [11.377, 6.823, 19.404], [7.444, 9.097, 22.23], [10.944, 9.1, 22.219], [7.527, 9.628, 16.156], [2.326, 3.131, 16.474], [9.712, 1.893, 18.403], [5.695, 6.43, 23.33], [3.938, 7.728, 23.7], [10.937, 2.48, 23.711], [9.19, 7.685, 21.74], [2.178, 4.835, 19.458], [5.894, 5.871, 17.757], [10.946, 5.29, 23.753], [5.694, 4.959, 21.94], [10.931, 3.904, 16.183], [10.945, 7.73, 23.69], [7.761, 2.323, 19.104], [5.691, 2.431, 21.75], [3.943, 9.096, 22.225], [7.934, 0.428, 19.588], [6.141, 0.611, 15.934], [10.784, 4.426, 20.13], [9.188, 2.38, 14.333], [9.556, 6.064, 19.934], [10.946, 0.036, 23.75], [7.445, 5.284, 23.753], [10.861, 9.46, 20.101], [8.531, 8.873, 17.924], [9.655, 10.337, 18.705], [3.94, 0.033, 23.754], [9.224, 0.258, 16.355], [9.194, 4.962, 21.937], [2.197, 7.684, 21.736], [7.442, 2.476, 23.704], [10.943, 3.847, 22.234], [5.98, 2.997, 14.575], [11.315, 7.718, 15.046], [7.954, 7.571, 15.737], [6.381, 5.872, 14.283], [10.426, 5.034, 10.584], [3.739, 6.308, 15.205], [6.031, 8.646, 17.156], [3.151, 8.013, 17.512], [11.303, 9.906, 15.554], [3.21, 6.313, 12.444], [10.525, 6.047, 16.224], [7.104, 1.512, 13.612], [5.715, 5.573, 19.883], [2.93, 0.819, 12.632], [7.538, 6.809, 19.776], [2.688, 7.733, 14.168], [4.297, 4.067, 16.529], [9.163, 5.98, 17.969], [8.993, 5.41, 14.929], [4.204, 9.871, 16.863], [4.654, 4.755, 13.906], [2.204, 2.915, 18.556]]}, "run_times": ["melt and quench of 2 cells with the learned potential PET-MAD, 64 runs (164 atoms): 2,047 to 5,212 s each on 4 vCPUs (AMD EPYC, Intel Xeon).", "r²SCAN relaxation, 128 runs (164 atoms): 135 to 1,045 s each on 16 vCPUs (AMD EPYC, Intel Xeon).", "HSE06 single point, 4 runs (164 atoms): 810 to 1,024 s each on 16 vCPUs (Intel Xeon)."]}